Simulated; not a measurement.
{"formula": "ZnO", "space_group": "P6_3mc", "property": "point defect", "of": {"defect": "interstitial Zn"}, "method": {"name": "r²SCAN supercell at one k-point, searched from several starting structures in PBEsol, relaxed in VASP, given its energies by single points in our DFT code, corrected for its size, and set against HSE06's band edges, with VASP's changes of energy in a larger supercell of 140 atoms", "program": "VASP 6.6.1 for the supercells' structures, with our DFT code for their energies, our DFT code for the band edges and the permittivity, and pydefect 0.10.1 for the correction", "known_error": "This sort of defect wasn't checked systematically, but donors' levels deeper than 0.1 eV were 0.4 eV from measured ones on average, and anion vacancies' 0.6 eV; formation energies were 0.5 eV off for Schottky and Frenkel pairs, nearly all in halides, and a like calculation of neutral oxygen vacancies was 0.8 eV off; those tests had no larger supercell. All those tests but the oxygen vacancies' had VASP's energies for the supercells, and not our DFT code's. The cells weren't relaxed again in our DFT code, which would usually change the energies only slightly."}, "notes": ["Charges from +2 to 0 were calculated, in a supercell of 72 atoms whose images lie 9.7 Å apart. There, at one mean-value k-point, away from Γ, VASP relaxed five defect structures with PBEsol, and then, with r²SCAN, the best at each charge that the defect held. A relaxation stops, often at its first step in the second functional, once it is predicted to gain under 4 meV more in the first or 8 meV in the second, and that gain is counted. One that runs out of steps may have up to 50 meV left. The size correction (after Kumagai and Oba) uses a static permittivity of 8.8 to 9.7 by axis.", "The remaining notes are on the crystal's structure and ground state.", "The gap of an oxide of Zn, Cd, In or tetravalent Sn in r²SCAN is often half the real one."], "caution": "Some of these results are doubtful; see the notes after them.", "values": {"host_band_gap_eV": 2.53, "stable_charges": [2, 1, 0], "further_charges_may_be_stable": true, "transition_levels": [{"charges": "+2/+1", "above_valence_band_eV": 2.4, "below_conduction_band_eV": 0.13, "kind": "shallow donor"}, {"charges": "+1/0", "above_valence_band_eV": 2.49, "below_conduction_band_eV": 0.03, "kind": "shallow donor"}], "formation_energy_with_fermi_level_at_valence_band_top_eV": {"+2": -1.89, "+1": 0.5, "0": 3.0}, "formation_energy_with_fermi_level_in_mid_gap_eV": 0.63, "growth_for_these_energies": {"favours_the_defect": "most", "chemical_potentials_from_elements_at_0_K_eV": {"Zn": 0.0}, "in_equilibrium_with": ["elemental Zn"]}, "opposite_growth": {"chemical_potentials_from_elements_at_0_K_eV": {"Zn": -2.17}, "in_equilibrium_with": ["O₂ gas at 1000 K and 1 bar"], "adds_to_formation_energy_eV": 2.17}}, "structure": {"cell": {"a": 3.235, "c": 5.212}, "sites": [["Zn", "2b", "1/3", "2/3", 0], ["O", "2b", "1/3", "2/3", 0.3795]], "relaxed_in": "r²SCAN", "starting_structure": "a measured one from the Crystallography Open Database"}, "ground_state": {"method": "r²SCAN", "program": "our DFT code", "energy_above_hull_meV_per_atom": 0, "magnetic_order": "none"}, "notes_on_the_results": {"notes": ["Aligned by the mean electrostatic potential, HSE06's valence-band top lies 0.92 eV below r²SCAN's, and its conduction-band bottom 0.38 eV above r²SCAN's, whose gap is 1.23 eV with the supercell's settings. Unless it is said below, a deep level stays put while those edges move, so its depth changes by that edge's shift.", "The formation energies and levels are from single points in our DFT code with r²SCAN, at the same k-point, on the structures that VASP relaxed: the perfect cell's and the defect's at a charge of +2. The elements' energies are our DFT code's too, as the chemical potentials are. The structures, the spins, the orbitals that decide which states count, the band masses and the changes in the larger supercell are VASP's. So are r²SCAN's own gap and band edges above.", "With r²SCAN, VASP also relaxed the states that are stable or nearly so in a larger supercell, of 140 atoms whose images lie 12.4 Å apart, and corrected them likewise. That changed their energies by −0.14 eV at +2. The results include those changes, while the structures and any other state's energy are the first cell's. Counting from the valence-band top, the first cell alone gave (+2/+1) shallow, about 0.13 eV from the conduction-band bottom by a hydrogen-like model; (+1/0) shallow, about 0.034 eV from the conduction-band bottom by a hydrogen-like model. A still larger cell might move the formation energy by up to as much again, either way.", "The level (+2/+1) is shallow: no deeper state of its electron was found by a search that began in PBEsol, and a hydrogen-like model with a calculated band mass of 0.2 free-electron masses binds it by roughly 0.13 eV. The level (+1/0) is shallow: no deeper state of its electron was found by a search that began in PBEsol, and a hydrogen-like model with a calculated band mass of 0.2 free-electron masses binds it by roughly 0.034 eV.", "At a charge of +2, it has 6 O at 2.00 to 2.41 Å and 3 Zn at 2.42 Å.", "No run was made at a negative charge, since the search stops where PBEsol shows no level of the defect's own for more electrons, so such a state isn't ruled out.", "O₂ is taken as no richer than at 1000 K and 1 bar, and all else is at 0 K. With the Fermi level less than 0.95 eV above the valence-band top its energy is below zero, so it would form until it had pushed the Fermi level back.", "Only the nearest neighbours are listed, so longer bonds may be left out. HSE06 often makes so wide a gap too narrow, by a few tenths of an eV or, in the widest, by over 2 eV, so levels may lie further from one edge or both than is given, and one just inside the true gap may be missed. The edges' error also passes into the formation energies of charged states, and of those with a shallow or localised carrier."]}, "run_times": {"this_property": ["Our DFT code, r²SCAN single point, 3 runs: from 4 s (4 atoms, 245 k-points) to 20 s (73 atoms, 1 k-point, charged cell) on 4 vCPUs (Intel Xeon), summing to 40 s.", "Our DFT code, HSE06 single point with band energies (4 atoms, 405 k-points, bands at 1 k-point): 16 s on 16 vCPUs (AMD EPYC).", "Our DFT code, r²SCAN single point with band energies (4 atoms, 486 k-points, bands at 4 k-points): 6 s on 4 vCPUs (Intel Xeon Platinum 8488C).", "Our DFT code, r²SCAN DFPT Γ-point phonons, permittivity and Born charges with their ground state (4 atoms, 600 k-points, 600-point k-mesh for the density and further k-points of its own for the field's response): 44 s on 4 vCPUs (Intel Xeon).", "pydefect, finite-size charge corrections, 5 runs: 2 s each on 4 vCPUs (Intel Xeon), summing to 10 s.", "Its runs, timed or not, include those on the perfect crystal, and any on an element, but not those behind its hull of competing phases."]}}